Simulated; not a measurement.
{"formula": "LaNi2AsP", "space_group": "P4/nmm", "property": "relaxed structure and formation energy", "method": {"name": "r²SCAN", "program": "dft", "known_error": "On compounds other than oxides and halides in our tests, it missed measured formation enthalpies by 0.06 eV per atom and volumes by 1.6% on average. Its competing phases and elements may have used any of our builds. Put on one zero, their energies agreed within 0.13 meV per atom in nine of ten, but about one magnetic run in fifty ended in another state."}, "notes": ["A learned potential took the relaxation's first steps, and DFT finished it. No distortion of lower symmetry was looked for, except any that an order of spins or orbitals brings, so the crystal may be unstable against one.", "The hull is built from a list of measured and predicted phases of these elements, in the same method. Most of those were relaxed by a learned potential and then loosely by DFT, which in a few left the potential's cell as it was.", "In our tests the cohesive energies of 22 transition metals missed by 0.4 eV per atom on average, and a compound carries its elements' errors in proportion.", "The states at the Fermi level are averaged over about 0.1 eV.", "A label such as Ni1 counts that element's sites, in the structure's order.", "Our list of phases has no other structure of this formula, so none was compared."], "values": {"formation_energy_eV_per_atom": -0.98, "energy_above_hull_meV_per_atom": 70, "cohesive_energy_eV_per_atom": 4.88, "band_gap_eV": 0.0, "states_at_fermi_level_per_eV_per_atom": 0.37, "unenhanced_sommerfeld_coefficient_mJ_per_K2_per_mol_of_atoms": 0.88, "density_g_per_cm3": 7.44, "volume_Å3_per_atom": 16.17, "magnetic_order": "none", "dimensions_of_bonding": 3, "is_polar": false, "nearest_neighbours_Å": {"Ni–P": 2.33, "Ni–As": 2.39, "La–Ni": 3.06}, "neighbours": {"La": "8 Ni (4 at 3.06 and 4 at 3.20 Å), 4 P at 3.14 Å and 4 As at 3.19 Å [1 more P at 3.40 Å]", "Ni1": "4 P at 2.38 Å, 4 Ni at 2.94 Å and 4 La at 3.06 Å [NiP₄ tetrahedron, angles 104 to 122°]", "Ni2": "1 P at 2.33 Å, 4 As at 2.39 Å and 4 La at 3.20 Å [distorted NiPAs₄ square pyramid]", "As": "4 Ni at 2.39 Å and 4 La at 3.19 Å", "P": "5 Ni (1 at 2.33 and 4 at 2.38 Å) and 4 La at 3.14 Å"}, "lowest_mixture_of_other_formulas": [{"formula": "Ni2P", "space_group": "Fm-3m", "share_of_atoms": 0.6, "formation_energy_eV_per_atom": -0.524, "structure_is_from": "Alexandria"}, {"formula": "LaAs", "space_group": "Fm-3m", "share_of_atoms": 0.4, "formation_energy_eV_per_atom": -1.838, "structure_is_from": "the Materials Project"}], "energy_above_that_mixture_meV_per_atom": 70}, "structure": {"origin_choice": 2, "cell": {"a": 4.165, "c": 9.322}, "sites": [["La", "2c", 0.25, 0.25, 0.2407], ["Ni", "2a", 0.75, 0.25, 0], ["Ni", "2c", 0.25, 0.25, 0.6258], ["As", "2b", 0.75, 0.25, 0.5], ["P", "2c", 0.25, 0.25, 0.876]], "relaxed_in": "r²SCAN", "before_relaxation": {"source": "a calculated one from the Open Quantum Materials Database", "space_group": "P4/nmm", "origin_choice": 2, "cell": {"a": 4.154, "c": 9.356}, "sites": [["La", "2c", 0.25, 0.25, 0.2406], ["Ni", "2a", 0.75, 0.25, 0], ["Ni", "2c", 0.25, 0.25, 0.6285], ["As", "2b", 0.75, 0.25, 0.5], ["P", "2c", 0.25, 0.25, 0.8757]]}}, "notes_on_the_results": {"notes": ["Through its 4 As and 4 P, La shares faces with 4 La and 5 Ni, edges with 4 La and 4 Ni, and corners with 4 La and 12 Ni. Through its 4 P, Ni1 shares edges with 4 La and 4 Ni, and corners with 8 La and 8 Ni (Ni–P–Ni 119 to 122°). Through its 4 As and 1 P, Ni2 shares faces with 5 La, edges with 4 Ni, and corners with 4 La and 8 Ni (Ni–P/As–Ni 119 to 121°).", "The formation energy is relative to double hcp La, ferromagnetic fcc Ni, black As (not its usual form) and black P (measured enthalpies usually start from red P or else from white P, which lies higher).", "The Ni₂P in the mixture lies 33 meV per atom below a measured form, which is in space group P-62m (COD 1537576).", "No lower state came from starting with parallel or opposed spins."]}, "run_times": {"relaxation_and_ground_state": ["The learned potential PET-OMat, first guess at the structure, which DFT may not use (10 atoms): 8 s on 4 vCPUs (AMD EPYC).", "r²SCAN single point, 11 runs: from 7 s (10 atoms, 196 k-points, light settings) to 25 s (10 atoms, 196 k-points, spin-polarised, light settings) on 4 vCPUs (AMD EPYC), summing to 2.7 min.", "r²SCAN single point (20 atoms, 108 k-points, spin-polarised, light settings): 12 s on 16 vCPUs (AMD EPYC).", "r²SCAN relaxation, 2 runs (10 atoms): 8 s (256 k-points, 5 steps) and 13 s (576 k-points, 4 steps) on 16 vCPUs (AMD EPYC).", "r²SCAN single point with band energies (10 atoms, 294 k-points, bands at 144 k-points): 11 s on 16 vCPUs (AMD EPYC).", "Together these used 23 vCPU-minutes."]}}